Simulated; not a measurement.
{"formula": "VMnAl", "space_group": "P4/nmm", "property": "relaxed structure and formation energy", "method": {"name": "r²SCAN", "program": "our DFT code", "known_error": "On magnetic metals in our tests, it missed measured formation enthalpies by 0.08 eV per atom and volumes by 2% on average. Its competing phases and elements may have used any of our builds. Put on one zero, their energies agreed within 0.13 meV per atom in nine of ten, but about one magnetic run in fifty ended in another state."}, "notes": ["A learned potential took the relaxation's first steps, and DFT finished it. No distortion of lower symmetry was looked for, except any that an order of spins or orbitals brings, so the crystal may be unstable against one.", "In our tests the cohesive energies of 22 transition metals missed by 0.4 eV per atom on average, and a compound carries its elements' errors in proportion.", "The states at the Fermi level are averaged over about 0.1 eV.", "The formation energy is relative to bcc V, antiferromagnetic δ-Mn (lower in r²SCAN than its usual form) and fcc Al.", "r²SCAN can give a metal moments that are too large, or that the real one lacks, and can choose the wrong order.", "r²SCAN's large moments on V made several metals' volumes over 5% too large in our tests."], "structure": {"origin_choice": 2, "cell": {"a": 3.096, "c": 8.715}, "sites": [["V", "2c", 0.25, 0.25, 0.0892], ["Mn", "2c", 0.25, 0.25, 0.7589], ["Al", "2c", 0.25, 0.25, 0.4068]], "relaxed_in": "r²SCAN", "before_relaxation": {"source": "a calculated one from the Open Quantum Materials Database", "space_group": "P4/nmm", "origin_choice": 2, "cell": {"a": 2.932, "c": 8.795}, "sites": [["V", "2c", 0.25, 0.25, 0.0908], ["Mn", "2c", 0.25, 0.25, 0.7645], ["Al", "2c", 0.25, 0.25, 0.3987]]}}, "values": {"formation_energy_eV_per_atom": -0.221, "energy_above_hull_meV_per_atom": 135, "cohesive_energy_eV_per_atom": 4.05, "band_gap_eV": 0.0, "states_at_fermi_level_per_eV_per_atom": 0.6, "unenhanced_sommerfeld_coefficient_mJ_per_K2_per_mol_of_atoms": 1.41, "density_g_per_cm3": 5.28, "volume_Å3_per_atom": 13.92, "magnetic_order": "antiferromagnetic", "kind_of_order_is_decided_in_this_method": true, "net_moment_μB_per_formula_unit": 0.0, "dimensions_of_bonding": 3, "is_polar": false, "nearest_neighbours_Å": {"V–Mn": 2.56, "Mn–Al": 2.62}, "neighbours": {"V": "5 Mn (4 at 2.56 and 1 at 2.88 Å), 8 V (4 at 2.69 and 4 at 3.10 Å) and 1 Al at 2.77 Å", "Mn": "5 V (4 at 2.56 and 1 at 2.88 Å) and 5 Al (4 at 2.62 and 1 at 3.07 Å)", "Al": "5 Mn (4 at 2.62 and 1 at 3.07 Å), 8 Al (4 at 2.73 and 4 at 3.10 Å) and 1 V at 2.77 Å"}, "shortest_distances_of_other_pairs_Å": {"Mn–Mn": 3.1}, "lowest_mixture_of_other_formulas": [{"formula": "Mn2VAl", "space_group": "Fm-3m", "share_of_atoms": 0.667, "formation_energy_eV_per_atom": -0.359, "structure_is_from": "the Materials Project"}, {"formula": "VAl", "space_group": "P2_1/m", "share_of_atoms": 0.333, "formation_energy_eV_per_atom": -0.351, "structure_is_from": "OQMD"}], "energy_above_that_mixture_meV_per_atom": 135}, "repeats": [{"of": "relaxation and ground state", "report": ["VASP relaxed VMnAl again in r²SCAN, from our DFT code's structure but with its own starting spins, with VASP's own PAW files and energies of the elements. Our DFT code's values are in brackets.", "It has space group P4/nmm, with a = 3.093 Å (3.096 Å), c = 8.717 Å (8.715 Å), and no atom shifted by more than 0.003 Å within the cell.", "Formation energy: −0.220 eV per atom (−0.221).", "Volume: 13.90 Å³ per atom (13.92).", "Gap: 0.00 eV (0.00).", "Net moment: 0.00 μB per formula unit (0.00).", "Largest site moment: 2.93 μB (2.93).", "Magnetism: antiferromagnetic, with no net moment. Spins are opposed in all of the Mn–V pairs at 2.56 Å and in all of the V–V pairs at 2.68 Å. The spins form alternating (100) layers, 1.5 Å apart. The moments within atomic spheres, whose radii are about 0.4 of each atom's shortest bond and so grow with it, are V ±1.58, Mn ±2.93, Al ±0.05 μB.", "This is the lowest state found from 20 collinear starts (one more did not converge). On one structure close to the final one, rougher runs with fewer k-points give the states these energies in meV per V or Mn atom, by the share of pairs that are opposed: this order (all of Mn–V at 2.56 Å, all of V–V at 2.68 Å, none of Mn–Mn at 3.09 Å and all at 5.01 Å), −159; all of Mn–V at 2.56 Å, none of V–V at 2.68 Å, none of Mn–Mn at 3.09 Å and all at 5.01 Å (0.9 μB on V), −40; parallel on Mn with V opposed (0.9 μB on V), 0. With each relaxed and with the full k-points, this state lies 28 meV per V or Mn atom below the state without moments. The list leaves out further states, from +35 up."], "run_times": {"this_calculation": ["The learned potential PET-OMat, finite-difference Hessian to precondition DFT's relaxation, 9 runs: from 7 s (12 atoms) to 17 s (6 atoms) on 4 vCPUs, summing to 97 s."]}}], "notes_on_the_results": {"notes": ["The hull is built from a list of measured and predicted phases of these elements, in the same method. Most of those were relaxed by a learned potential and then loosely by DFT, which in a few left the potential's cell as it was. Where a further search of such a phase's structure and magnetic order ended lower and lowers the hull, that result counts.", "Another structure of this formula, one from OQMD in space group I4mm, lies 104 meV per atom below the crystal. That structure has a formation energy of −0.326 eV per atom and 13.9 Å³ per atom, and is listed with 3 atoms in its primitive cell. On its own mesh of k-points, that structure's gap is zero in r²SCAN."]}, "run_times": {"relaxation_and_ground_state": ["The learned potential PET-OMat, first guess at the structure, which DFT may not use (6 atoms): 10 s on 4 vCPUs (AMD EPYC).", "Our DFT code, r²SCAN single point, 18 runs: from 7 s (6 atoms, 768 k-points, light settings) to 38 s (12 atoms, 392 k-points, spin-polarised, light settings) on 4 vCPUs (AMD EPYC), summing to 4.9 min.", "Our DFT code, r²SCAN single point, 5 runs (spin-polarised, light settings): from 10 s (12 atoms, 300 k-points) to 25 s (24 atoms, 192 k-points) on 16 vCPUs (AMD EPYC), summing to 82 s.", "Our DFT code, r²SCAN relaxation, 2 runs (6 atoms, 486 k-points): 13 s (7 steps) and 46 s (spin-polarised, 9 steps) on 4 vCPUs (AMD EPYC).", "Our DFT code, r²SCAN relaxation, 6 runs: from 8 s (6 atoms, 1,152 k-points, 5 steps) to 21 s (12 atoms, 243 k-points, spin-polarised, 8 steps) on 16 vCPUs (AMD EPYC), summing to 90 s.", "Our DFT code, r²SCAN single point, 7 runs (6 atoms, spin-polarised): from 13 s (128 k-points) to 34 s (648 k-points, light settings) on 4 vCPUs (AMD EPYC), summing to 3.0 min.", "Our DFT code, r²SCAN single point (12 atoms, 294 k-points, spin-polarised, light settings): 32 s on 16 vCPUs (AMD EPYC).", "Our DFT code, r²SCAN single point with band energies (6 atoms, 968 k-points, bands at 247 k-points, spin-polarised): 14 s on 16 vCPUs (AMD EPYC).", "Together these used 95 vCPU-minutes."]}}